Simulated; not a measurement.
{"formula": "ZrTi2Nb", "space_group": "Pmma", "property": "Bader charges", "method": {"name": "r²SCAN, with Bader's analysis of the density", "program": "our DFT code", "known_error": "In our tests on over 100 crystals, our DFT code's and VASP's mean charges of an element differed by 0.01 e in the median, and by about 0.3 e at most, in perchlorates, where our DFT code's match a calculation with all the electrons."}, "notes": ["A Bader charge is not an oxidation state: in a salt it's usually smaller, and in an alloy it also counts how the atoms share the space.", "Our own script averages the atoms' charges, and gives any maximum of the density on a bond between two like atoms of a non-metal or metalloid to those atoms.", "Electrons between the atoms, as in an electride, count as an atom's unless the density has a maximum there."], "values": {"mean_charges_e": {"Zr": 0.38, "Ti": 0.42, "Nb": -1.21}, "mean_basin_volumes_Å3": {"Zr": 21.0, "Ti": 15.2, "Nb": 24.7}}, "structure": {"cell": {"a": 6.709, "b": 3.406, "c": 6.657}, "sites": [["Zr", "2e", 0.25, 0, 0.0029], ["Ti", "4j", 0.0293, 0.5, 0.7143], ["Nb", "2e", 0.25, 0, 0.4533]], "relaxed_in": "r²SCAN", "starting_structure": "a calculated one from the Alexandria database"}, "ground_state": {"method": "r²SCAN", "program": "our DFT code", "energy_above_hull_meV_per_atom": 52, "magnetic_order": "none"}, "run_times": {"this_property": ["Our DFT code, r²SCAN single point with Bader charges (8 atoms, 576 k-points): 43 s on 4 vCPUs (AMD EPYC)."]}}